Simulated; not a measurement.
{"film": "Ru", "face": "Ru(0001)", "precursor": "Ru(dmbd)(CO)3", "co_reactants": ["chd"], "abbreviations": {"dmbd": "2,3-dimethylbutadiene, C6H10", "chd": "1,3-cyclohexadiene, C6H8", "C6H6": "benzene, C6H6"}, "about": "A calculated cycle of thermal atomic layer deposition (ALD), in growth on one face of the film itself, so it says nothing of nucleation on another material. Its values are calculated, and use a measurement only where they say so. The precursor and the process may never have been tried, and volatility wasn't calculated. * marks an adsorbed species, (g) a gas and (s) a solid. Formulas show which atoms are joined, and no multiple bonds.", "caveat": "In rev-vdW-DF2's tests of this slab with Cl, CO and an adatom, a finer k-mesh than the energies' moved an energy of adsorption by up to 0.01 eV (0.5%), a wider cell (where the site was the same) by 0.01 eV (0.6%), and more held layers by 0.07 eV (3.3%), where the percentages are of those energies' mean size.", "series": ["Thermal ALD on Ru(0001) with chd, in which the metal's precursor changes", "Thermal ALD on Ru(0001) from Ru(dmbd)(CO)3, in which the co-reactant changes", "Thermal ALD from Ru(dmbd)(CO)3 and chd, in which the film or its face changes"], "conditions": "Ru(dmbd)(CO)3 at 10 Pa for 2 s, then chd at 100 Pa for 10 s, each followed by 5 s in vacuum.", "method": {"slab": "The slab was cut from the crystal at rev-vdW-DF2's lattice (a = 2.711, c = 4.276 Å), and is 6.4 Å thick, with its lowest 50% of atoms held.", "dft": "Plane-wave PAW DFT in our DFT code. Each adsorbed fragment and each step was calculated alone on a slab about 11 to 14 Å wide. Learned potentials proposed poses and paths, and rev-vdW-DF2 gave the structures and the adsorbates' harmonic vibrations. r²SCAN+rVV10, optB88-vdW and RPBE are single points on those. optB88-vdW is close kin to rev-vdW-DF2, so their agreement shows little. RPBE has no dispersion, and can leave a molecule unbound on those structures, which acts as a false barrier to its landing, so its kinetics means little for bulky precursors.", "network": "The steps were listed by rule: the loss of each ligand, the scissions of small fragments, chosen transfers of H and of ligands, and the ways to volatile products. A step outside that list may be faster. A metal complex or silane that any of our cycles doses is taken only in the pose in which it lands, even where a step makes it on the face. Some have a form that is lower by 0.2 to about 2 eV, so such a step can be far too slow. A larger ligand breaks down only by the one or two routes that a rough search with the learned potential PET-MAD found easiest, and takes H in one order. That choice matters: for one Ru precursor, adding other cycles' carbon fragments cut the growth 7 to 600 times, and the precursor's own deposition thousands of times.", "rates": "Harmonic transition-state theory, on the adsorbates' own modes less a saddle's lowest, with those under 50 cm⁻¹ raised to that, and ideal gases with their full entropy. There's no tunnelling, and equivalent paths count once. Diffusion and a molecule's landing in its adsorbed state are assumed to have no barrier. An atom joins or leaves a solid, with no barrier, as a bare adatom. On a flat face a lone one usually lies well above the solid, so the last ligand may leave more easily at a real step or island. A metal atom can also do so with one of the face's O, as at a kink, and in a further run with one halogen. Either can give etching, which may or may not be real. Where DFT's layers of a compound film's own elements, or of Al or Zn, gather into islands, atoms also pass straight between those and the solids, which can speed etching as well as growth, though a step's values are a lone adatom's. Other atoms first have to leave theirs.", "simulation": "Our own mean-field rate equations, with 15 sites a nm² and nothing fitted to measurements, ran from the clean face for up to 100 cycles. Residues can go on building up for thousands, so even a growth that isn't marked as still changing may later fall, or stop. By-products never return, one with a metal, Si or B but no C or H leaves no faster than its vapour pressure in that functional allows (where it isn't also a reactant, and the calculated solids and 100 Pa of O2 can make it up; RPBE's is often many powers of ten above the others', and can give false etching), and the face keeps its structure. In a cycle, residues stay on top and block the face, and a solid that their chemical potentials favour is only noted. The precursor was also run by itself, on the steps that all its cycles on this face share, and once more with its metal's carbides, nitrides, oxides and phosphides free to grow and one atomic layer of the film within reach. Any carbon of its own can also become graphite, with no barrier, in a third such run, and in no other. In those three its own O, and its N except on a nitride, are crowded as its other fragments are. No other solid has a surface of its own, so the model can miss the growth of an oxide that ends a real window. The cycles ended sooner only where they repeated exactly, or were very slow to integrate. Any others are marked as still changing if their deposit varied by over 5% plus 0.005 atoms a nm² in the last 30, unless they swing. A swing's mean can depend on the time steps. Bare foreign adatoms that are under 1e-20 a site name no solid, unless the face also holds islands of them, or bare carbon chains.", "crowding": "A fragment's binding weakens as in DFT's layers of it, or of one with the same two or more atoms other than H, and steeply beyond the densest, which a small cell can make too sharp for a large ligand. Any other, and NH3, is raised by the layer's spreading pressure times its van der Waals footprint, and if it's volatile by at most its binding. Any attraction in DFT's layers is left out, unless single atoms gather into islands. A gas with a calculated vapour pressure counts as volatile above 1e-4 Pa, a sharp switch that can itself start or stop the growth. Only this cycle's own layers lend their curves, so another cycle on this face may crowd the same fragment differently. A molecule that may lie on top of the layer takes almost no room, so one that evaporates slowly can pile up past a layer. A metal complex's saddle is raised as its reactants are, and any other by the mean of its two sides. There are no hydrogen bonds between unlike species, so NH3 and H2O are hindered too much. In 5678 of our rev-vdW-DF2 calculations of a fragment or a saddle in a layer of another, made after this rule was chosen, the mean rise was 0.52 eV, and 0.80 eV by this rule, whose mean error was 0.50 eV (77% of the rises' mean size). 40% of those layers were of O, CO, Cl or F, and 75% on pure metals. A full layer can jam, since a step's products need their whole size in it, which can give a false lack of growth. Growth can be very sensitive to those sizes: making one residue 7% smaller cut one cycle's a hundredfold, and giving fragments that differ only in H their own sizes, in place of one, moved some onsets by over 200 K, in several functionals alike. The model also assumes that H crowds only H, that bare metal atoms crowd only each other, that a co-reactant's own O, N, halogen, Si, B, Al or Zn species crowd only each other (but for O beside a halide or oxide precursor), and that all the rest crowd each other. In DFT's layers those groups do crowd each other. The assumption stands in for a real layer's defects and for reactions on top of it, so the groups' amounts can add up to more than a real face holds. One further run has a single group. Where a layer was calculated in two cells, and its lone fragment binds more strongly in the wider one than in the narrower, that gain is left out, as is any smaller repulsion."}, "checks_against_measurements": ["This model missed our pass mark against published processes (70% of each outcome right, and temperatures within 50 K, better than guessing their median and 75% in order). So did an earlier version, whose cases guided its changes. It ran at its own doses, on flat faces, and is fitted to no case, but wasn't built blind to any. Growth counted, self-limited or not, at any temperature that the paper tried, unless one foreign solid stayed favoured. The figures are rev-vdW-DF2's. Its new cases are too few for a pass. Of 6 processes that grew the metal, it grew it in 3, but all of those are just old cases with one more dose. In 6 that grew an oxide or a nitride, it grew no metal, but nothing else either. For 7 precursors, its temperatures of decomposition were a mean 219 K from the published ones (42% of the absolute temperature; +162 K with its sign), or 120 K (23%; +40 K) if their carbon can become graphite, against 85 K for guessing their median. Many of the published ones are only upper bounds, and one is disputed. On the old cases, which are no test of the changes, it grew the metal in 19 of the 24 that did (RPBE in 4, and rev-vdW-DF2 in 2 if every adsorbate crowds every other), and wrongly in 3 of the 11 that didn't. It was off by 78 K (16%; +58 K) in 18 lowest reported temperatures of growth, against 47 K for guessing, and by 267 K (50%; +255 K) in 8 of decomposition, or 126 K (24%; +37 K) with graphite, against 86 K. Temperatures outside 50 to 650 °C count as those ends, and without graphite 9 of the 15 precursors didn't decompose below 650 °C. Most of the processes that grew the metal burn the ligands of Ru, Rh or Ir, and none confirms the model's growth from a chloride, or of a silicide or an aluminide.", "Against the tabulated enthalpies of 26 whole reactions of 12 precursors (halides, carbonyls and RuO₄), for each molecule of precursor, the mean absolute error was 1.57 eV (47% of the mean size) in rev-vdW-DF2, 1.59 (47%) in r²SCAN+rVV10, 1.94 (57%) in optB88-vdW and 1.76 (52%) in RPBE. Every one was too far uphill in every method, so the methods' spread doesn't show this error. VASP repeated three of them in all but RPBE, and was a further 0.05 to 0.36 eV uphill (2% to 13% of the error). In rev-vdW-DF2, 93 differences between them of over 0.3 eV (5.1 on average) were 15% off, and 95% had the right sign. So rev-vdW-DF2 missed our pass mark (0.5 eV and 15%). For 3 that burn two precursors' ligands, the mean absolute error was 5.53 eV (8.9% of the mean size) in rev-vdW-DF2, 4.46 (7.1%) in r²SCAN+rVV10, 5.67 (9.1%) in optB88-vdW and 4.88 (7.8%) in RPBE. So rev-vdW-DF2 missed our pass mark (the same).", "Against 15 barriers of small molecules on Ru, Rh, Ir and NiAl, derived from measurements (three are those of functionals that match molecular beams, one of them RPBE), the mean absolute error was 0.41 eV (46% of the mean size) in rev-vdW-DF2, 0.50 (55%) in r²SCAN+rVV10, 0.35 (39%) in optB88-vdW and 0.16 (18%) in RPBE. On average rev-vdW-DF2 put the 7 from the gas 0.56 eV (77%) too low, the 5 splittings on the surface 0.29 eV (31%) too low and the 3 recombinations 0.28 eV (22%) too high. In rev-vdW-DF2, 29 differences between them of over 0.2 eV (0.87 on average) were 58% off, and 86% had the right sign. So rev-vdW-DF2 missed our pass mark (0.2 eV and 25%, with differences under 50% off and 85% right in sign). RPBE met it. Trends between faces are barely tested. No measured case had a halogen, a precursor or a large ligand, or was on Mo or a silicide.", "Against 9 binding energies of H, O and small molecules on Ru, Rh and Ir, derived from measurements, the mean absolute error was 0.33 eV (29% of the mean size) in rev-vdW-DF2, 0.49 (43%) in r²SCAN+rVV10, 0.33 (29%) in optB88-vdW and 0.29 (25%) in RPBE. In rev-vdW-DF2, all of them were too strong. RPBE's error is mostly that of NH₃ and two alkanes, which it binds too weakly or not at all. In rev-vdW-DF2, 7 differences between them of over 0.2 eV (0.61 on average) were 25% off, and 100% had the right sign. So rev-vdW-DF2 missed our pass mark (0.2 eV and 25%, with differences under 50% off and 85% right in sign). Trends between faces are barely tested. No measured case had a halogen, a precursor or a large ligand, or was on Mo or a compound."], "this_network": {"fragments": 85, "steps": {"with a saddle": 106, "with no saddle on their lowest proposed path": 4, "with an estimated top": 3}, "layers": 11}, "how_steps_are_given": "Each functional's list is the reaction energy and the barrier (electronic, in eV), and log10 of the rate constant per second at 200, 300 and 400 °C. All are for the bare face, and count from reactants that lie apart, so crowding changes them. A rate is the constant times each reactant's coverage, and a landing's is for one site at its dose's pressure. The bonds and the prefactor are rev-vdW-DF2's, and the prefactor goes with the electronic barrier at 300 °C. The lists of fastest steps rank only scissions, chosen transfers and desorption, and not additions or most other reverse steps, which may be faster.", "cycle": {"simulation": "rev-vdW-DF2's at 400 °C", "outcome": "no growth of Ru, with solid C favoured", "route": "A closed route for one unit of film, which doesn't run at any useful rate. It's pieced together from the commonest steps in any of that simulation's cycles, with a preference for taking up a co-reactant and for ordinary by-products. It builds more of a large ligand than it takes up, by running that ligand's breakdown backwards. That is unlikely to be real, as the listed steps can make few other large molecules.", "net": {"reaction": "Ru(dmbd)(CO)3(g) + 4 chd(g) → Ru(s) + 2/3 dmbd(g) + 14/3 C6H6(g) + 1/3 CH3CCH(g) + 3 H2O(g)", "electronic energy, and free energy at 200, 300 and 400 °C with each gas at 1 bar, in eV": {"rev-vdW-DF2": [-2.23, -4.53, -4.98, -5.43], "r²SCAN+rVV10": [-2.2, -4.5, -4.95, -5.39], "optB88-vdW": [-2.16, -4.46, -4.9, -5.35], "RPBE": [-2.58, -4.88, -5.32, -5.77]}, "agreement": "The functionals agree on the sign at 300 °C, where they differ by up to 0.42 eV, or 8% of its mean size.", "by_other_methods": {"about": "Enthalpy at 298 K, partly from measurement. The gases and the solid's free atoms are in each method, in Gaussians, with rev-vdW-DF2's vibrations. The atoms condense by their elements' measured enthalpies of sublimation (CRC Handbook, 2000), and a compound forms from its elements in rev-vdW-DF2. It has no spin–orbit coupling, whose lowering of a heavy atom would put deposition further downhill. No rate or simulation uses it. Against the tabulated enthalpies of 12 reductions of gaseous halides and oxides by H₂, the mean absolute error was 0.46 eV (20% of the mean size) in ωB97M-V, 0.55 (23%) in ωB97M(2) and 0.35 (15%) in CCSD(T). So ωB97M-V missed our pass mark (0.5 eV and 15%). On the 26 reactions by which the slabs' methods were checked, the mean absolute error was 0.72 eV (21% of the mean size) in ωB97M-V, 0.85 (25%) in ωB97M(2) and 0.32 (9.4%) in CCSD(T). On the 3 that burn ligands, the mean absolute error was 1.68 eV (2.7% of the mean size) in ωB97M-V, 1.68 (2.7%) in ωB97M(2) and 0.32 (2.1%) in CCSD(T) (on the 1 that gave a value). No scored case had Rh or Ir.", "enthalpy_at_25_°C_eV": {"CCSD(T)": -2.0, "ωB97M-V": -2.71, "ωB97M(2)": -1.7}}}, "doses": [{"dose": "Ru(dmbd)(CO)3", "sum": "Ru(dmbd)(CO)3(g) → Ru(s) + 2/3 dmbd(g) + 1/3 CH3CCH(g) + CCHCHC* + 3 O*", "steps": [{"step": "Ru(dmbd)(CO)3(g) → Ru(dmbd)(CO)3*", "rev-vdW-DF2": [-3.77, 0.0, 3.7, 3.7, 3.6], "r²SCAN+rVV10": [-4.39, 0.0, 3.7, 3.7, 3.6], "optB88-vdW": [-3.63, 0.0, 3.7, 3.7, 3.6], "RPBE": [-0.92, 0.0, 3.7, 3.7, 3.6]}, {"step": "Ru(dmbd)(CO)3* → Ru(CH3C(CH)C(CH2)CH3)(CO)3* + H*", "note": "Its top is the highest of several saddles.", "rev-vdW-DF2": [-0.33, 0.28, 12.8, 12.9, 13.0], "r²SCAN+rVV10": [-0.41, 0.17, 13.0, 13.1, 13.1], "optB88-vdW": [-0.18, 0.41, 11.4, 11.7, 12.0], "RPBE": [-0.36, 0.57, 9.6, 10.3, 10.8], "bonds_at_the_saddle": "C–H 1.59 Å", "log10_prefactor": 15.3}, {"step": "Ru(CH3C(CH)C(CH2)CH3)(CO)3* → Ru(CO)3* + CH3C(CH)C(CH2)CH3*", "rev-vdW-DF2": [-0.63, 0.07, 11.8, 12.0, 12.1], "r²SCAN+rVV10": [-0.69, 0.11, 11.4, 11.6, 11.8], "optB88-vdW": [-0.53, 0.0, 12.7, 12.7, 12.7], "RPBE": [-0.53, 0.0, 13.0, 13.1, 13.1], "bonds_at_the_saddle": "Ru–C 2.80 Å", "log10_prefactor": 12.6}, {"step": "CH3C(CH)C(CH2)CH3* → CH3C(C)C(CH2)CH3* + H*", "times": "1/3", "rev-vdW-DF2": [-0.33, 0.25, 11.4, 11.7, 12.0], "r²SCAN+rVV10": [-0.37, 0.25, 11.4, 11.8, 12.0], "optB88-vdW": [-0.31, 0.27, 11.2, 11.6, 11.8], "RPBE": [-0.33, 0.25, 11.4, 11.7, 12.0], "bonds_at_the_saddle": "C–H 1.59 Å", "log10_prefactor": 13.9}, {"step": "CH3C(C)C(CH2)CH3* → CH3C(C)C(CH)CH3* + H*", "times": "1/3", "rev-vdW-DF2": [-0.56, 0.18, 12.2, 12.4, 12.5], "r²SCAN+rVV10": [-0.62, 0.16, 12.5, 12.6, 12.7], "optB88-vdW": [-0.47, 0.27, 11.3, 11.6, 11.9], "RPBE": [-0.53, 0.21, 11.9, 12.1, 12.3], "bonds_at_the_saddle": "C–H 1.49 Å", "log10_prefactor": 14.0}, {"step": "CH3C(C)C(CH)CH3* → CH3C(C)CCH3* + CH*", "times": "1/3", "rev-vdW-DF2": [0.05, 0.79, 4.9, 6.4, 7.4], "r²SCAN+rVV10": [-0.07, 0.83, 4.5, 6.0, 7.1], "optB88-vdW": [0.05, 0.81, 4.8, 6.2, 7.3], "RPBE": [0.14, 0.83, 4.5, 6.0, 7.1], "bonds_at_the_saddle": "C–C 1.94 Å", "log10_prefactor": 13.3}, {"step": "Ru(CO)3* → Ru(CO)2* + CO*", "note": "Its top isn't a converged saddle, but is held where a learned potential's was.", "rev-vdW-DF2": [-0.11, 0.21, 11.0, 11.3, 11.6], "r²SCAN+rVV10": [-0.18, 0.24, 10.7, 11.1, 11.4], "optB88-vdW": [-0.08, 0.23, 10.8, 11.2, 11.5], "RPBE": [-0.05, 0.26, 10.4, 10.9, 11.2], "log10_prefactor": 13.2}, {"step": "CH3C(C)CCH3* → CH3C(C)CCH2* + H*", "times": "1/3", "rev-vdW-DF2": [-0.33, 0.33, 10.5, 10.9, 11.2], "r²SCAN+rVV10": [-0.35, 0.35, 10.2, 10.7, 11.1], "optB88-vdW": [-0.26, 0.41, 9.7, 10.2, 10.7], "RPBE": [-0.22, 0.42, 9.6, 10.2, 10.6], "bonds_at_the_saddle": "C–H 1.55 Å", "log10_prefactor": 13.8}, {"step": "CH3C(C)CCH2* → CH3C(C)CCH* + H*", "times": "1/3", "rev-vdW-DF2": [-0.32, 0.38, 10.3, 10.9, 11.2], "r²SCAN+rVV10": [-0.39, 0.34, 10.7, 11.2, 11.5], "optB88-vdW": [-0.21, 0.48, 9.3, 10.0, 10.5], "RPBE": [-0.26, 0.42, 9.9, 10.5, 10.9], "bonds_at_the_saddle": "C–H 1.52 Å", "log10_prefactor": 14.2}, {"step": "CH3C(CH)C(CH2)CH3* + H* → dmbd*", "times": "2/3", "rev-vdW-DF2": [0.42, 0.64, 6.1, 7.4, 8.2], "r²SCAN+rVV10": [0.47, 0.69, 5.6, 6.9, 7.9], "optB88-vdW": [0.37, 0.64, 6.1, 7.4, 8.3], "RPBE": [0.39, 0.65, 6.1, 7.3, 8.2], "bonds_at_the_saddle": "C–H 1.56 Å", "log10_prefactor": 13.0}, {"step": "dmbd* → dmbd(g)", "times": "2/3", "rev-vdW-DF2": [2.54, 2.54, -9.0, -4.2, -0.8], "r²SCAN+rVV10": [2.95, 2.95, -13.4, -7.8, -3.9], "optB88-vdW": [2.28, 2.28, -6.2, -1.9, 1.1], "RPBE": [0.68, 0.68, 10.8, 12.2, 13.1], "log10_prefactor": 18.2}, {"step": "CH3C(C)CCH* → CH3CC* + CHC*", "times": "1/3", "rev-vdW-DF2": [0.06, 1.25, 0.7, 2.9, 4.5], "r²SCAN+rVV10": [-0.05, 1.25, 0.6, 2.9, 4.5], "optB88-vdW": [0.12, 1.32, 0.0, 2.3, 4.0], "RPBE": [0.09, 1.33, -0.2, 2.2, 3.9], "bonds_at_the_saddle": "C–C 1.92 Å", "log10_prefactor": 13.9}, {"step": "Ru(CO)2* → Ru(CO)* + CO*", "rev-vdW-DF2": [0.18, 0.41, 9.1, 9.9, 10.5], "r²SCAN+rVV10": [0.25, 0.51, 8.0, 9.0, 9.7], "optB88-vdW": [0.07, 0.33, 10.0, 10.6, 11.1], "RPBE": [-0.23, 0.13, 12.1, 12.4, 12.6], "bonds_at_the_saddle": "Ru–O 3.27 Å", "log10_prefactor": 13.5}, {"step": "CH3CC* + H* → CH3CCH*", "times": "1/3", "rev-vdW-DF2": [0.12, 0.76, 5.4, 6.8, 7.8], "r²SCAN+rVV10": [0.2, 0.81, 4.8, 6.3, 7.4], "optB88-vdW": [0.07, 0.75, 5.4, 6.8, 7.8], "RPBE": [0.08, 0.75, 5.5, 6.9, 7.9], "bonds_at_the_saddle": "C–H 1.59 Å", "log10_prefactor": 13.5}, {"step": "CH3CCH* → CH3CCH(g)", "times": "1/3", "rev-vdW-DF2": [3.1, 3.1, -15.6, -9.9, -5.9], "r²SCAN+rVV10": [3.38, 3.38, -18.5, -12.3, -8.0], "optB88-vdW": [2.91, 2.91, -13.5, -8.2, -4.5], "RPBE": [2.11, 2.11, -5.0, -1.2, 1.5], "log10_prefactor": 17.4}, {"step": "Ru(CO)* → Ru* + CO*", "rev-vdW-DF2": [-0.19, 0.27, 10.0, 10.5, 10.9], "r²SCAN+rVV10": [-0.21, 0.27, 9.9, 10.5, 10.8], "optB88-vdW": [-0.22, 0.26, 10.1, 10.5, 10.9], "RPBE": [-0.22, 0.31, 9.6, 10.2, 10.6], "bonds_at_the_saddle": "Ru–C 2.84 Å", "log10_prefactor": 12.9}, {"step": "CO* → C* + O*", "times": "3", "rev-vdW-DF2": [-0.25, 2.03, -8.7, -5.1, -2.5], "r²SCAN+rVV10": [-0.44, 2.07, -9.1, -5.4, -2.8], "optB88-vdW": [-0.18, 2.13, -9.8, -5.9, -3.2], "RPBE": [0.21, 2.42, -12.9, -8.5, -5.4], "bonds_at_the_saddle": "C–O 1.77 Å", "log10_prefactor": 12.8}, {"step": "C* + H* → CH*", "times": "1/3", "rev-vdW-DF2": [-0.05, 0.79, 4.9, 6.4, 7.5], "r²SCAN+rVV10": [0.04, 0.86, 4.2, 5.8, 7.0], "optB88-vdW": [-0.11, 0.79, 5.0, 6.4, 7.5], "RPBE": [-0.12, 0.78, 5.1, 6.6, 7.6], "bonds_at_the_saddle": "C–H 1.62 Å", "log10_prefactor": 13.4}, {"step": "CH* + C* → CHC*", "times": "2/3", "rev-vdW-DF2": [0.3, 1.35, -1.4, 1.1, 2.9], "r²SCAN+rVV10": [0.41, 1.48, -2.8, 0.0, 1.9], "optB88-vdW": [0.32, 1.36, -1.5, 1.1, 2.8], "RPBE": [0.26, 1.31, -0.9, 1.5, 3.2], "bonds_at_the_saddle": "C–C 2.12 Å", "log10_prefactor": 13.0}, {"step": "CHC* + C* → CCHC*", "rev-vdW-DF2": [0.33, 1.23, 0.0, 2.3, 3.9], "r²SCAN+rVV10": [0.47, 1.34, -1.1, 1.4, 3.1], "optB88-vdW": [0.3, 1.25, -0.1, 2.2, 3.8], "RPBE": [0.27, 1.23, 0.1, 2.3, 3.9], "bonds_at_the_saddle": "C–C 1.90 Å", "log10_prefactor": 13.1}, {"step": "CCHC* + H* → CHCHC*", "rev-vdW-DF2": [-0.09, 0.56, 7.3, 8.3, 9.1], "r²SCAN+rVV10": [-0.06, 0.6, 6.9, 8.0, 8.8], "optB88-vdW": [-0.17, 0.56, 7.3, 8.4, 9.1], "RPBE": [-0.14, 0.56, 7.3, 8.4, 9.1], "bonds_at_the_saddle": "C–H 1.67 Å", "log10_prefactor": 13.3}, {"step": "CHCHC* + C* → CCHCHC*", "rev-vdW-DF2": [-0.28, 1.02, 2.0, 3.9, 5.3], "r²SCAN+rVV10": [-0.14, 1.16, 0.5, 2.7, 4.2], "optB88-vdW": [-0.3, 1.04, 1.8, 3.8, 5.1], "RPBE": [-0.34, 1.01, 2.1, 4.0, 5.4], "bonds_at_the_saddle": "C–C 2.00 Å", "log10_prefactor": 12.9}, {"step": "Ru* → Ru(s)", "reaction_energy_eV": {"rev-vdW-DF2": -1.34, "r²SCAN+rVV10": -1.37, "optB88-vdW": -1.26, "RPBE": -1.24}}]}, {"dose": "chd", "sum": "4 chd(g) + CCHCHC* + 3 O* → 14/3 C6H6(g) + 3 H2O(g)", "steps": [{"step": "chd(g) → chd*", "times": "4", "rev-vdW-DF2": [-2.48, 0.0, 5.0, 4.9, 4.9], "r²SCAN+rVV10": [-2.89, 0.0, 5.0, 4.9, 4.9], "optB88-vdW": [-2.29, 0.0, 5.0, 4.9, 4.9], "RPBE": [-0.72, 0.0, 5.0, 4.9, 4.9]}, {"step": "chd* → cyclo[CH2CHCHCHCHCH]* + H*", "times": "4", "rev-vdW-DF2": [-0.78, 0.02, 13.0, 13.1, 13.1], "r²SCAN+rVV10": [-0.83, 0.02, 13.0, 13.1, 13.1], "optB88-vdW": [-0.72, 0.09, 13.0, 13.1, 13.1], "RPBE": [-0.64, 0.1, 12.9, 12.9, 13.0], "bonds_at_the_saddle": "C–H 1.39 Å", "log10_prefactor": 13.2}, {"step": "cyclo[CH2CHCHCHCHCH]* → C6H6* + H*", "times": "4", "rev-vdW-DF2": [-0.62, 0.47, 9.4, 10.1, 10.6], "r²SCAN+rVV10": [-0.7, 0.51, 9.0, 9.8, 10.3], "optB88-vdW": [-0.53, 0.53, 8.7, 9.5, 10.1], "RPBE": [-0.48, 0.55, 8.5, 9.4, 10.0], "bonds_at_the_saddle": "C–H 1.60 Å", "log10_prefactor": 14.2}, {"step": "CCHCHC* → CHCHC* + C*", "times": "1/3", "rev-vdW-DF2": [0.28, 1.3, -0.4, 1.9, 3.6], "r²SCAN+rVV10": [0.14, 1.3, -0.4, 2.0, 3.6], "optB88-vdW": [0.3, 1.33, -0.7, 1.7, 3.4], "RPBE": [0.34, 1.35, -1.0, 1.5, 3.2], "bonds_at_the_saddle": "C–C 2.00 Å", "log10_prefactor": 13.4}, {"step": "CHCHC* → CCHC* + H*", "times": "1/3", "rev-vdW-DF2": [0.09, 0.65, 7.6, 8.6, 9.3], "r²SCAN+rVV10": [0.06, 0.66, 7.5, 8.5, 9.2], "optB88-vdW": [0.17, 0.73, 6.7, 7.9, 8.7], "RPBE": [0.14, 0.7, 7.0, 8.1, 8.9], "bonds_at_the_saddle": "C–H 1.67 Å", "log10_prefactor": 14.3}, {"step": "CCHC* → CHC* + C*", "times": "1/3", "rev-vdW-DF2": [-0.33, 0.91, 4.3, 5.9, 7.1], "r²SCAN+rVV10": [-0.47, 0.86, 4.7, 6.3, 7.4], "optB88-vdW": [-0.3, 0.95, 3.9, 5.6, 6.8], "RPBE": [-0.27, 0.96, 3.7, 5.5, 6.7], "bonds_at_the_saddle": "C–C 1.90 Å", "log10_prefactor": 13.9}, {"step": "C6H6* → C6H6(g)", "times": "14/3", "rev-vdW-DF2": [2.45, 2.45, -9.6, -5.1, -1.9], "r²SCAN+rVV10": [2.83, 2.83, -13.7, -8.5, -4.8], "optB88-vdW": [2.2, 2.2, -7.0, -2.9, -0.1], "RPBE": [0.64, 0.64, 9.6, 10.8, 11.6], "log10_prefactor": 16.4}, {"step": "CCHCHC* + CHC* → CCHCHCCHC*", "times": "2/3", "rev-vdW-DF2": [0.03, 1.13, 0.9, 3.0, 4.5], "r²SCAN+rVV10": [0.11, 1.23, -0.1, 2.2, 3.8], "optB88-vdW": [-0.01, 1.15, 0.8, 2.9, 4.4], "RPBE": [0.05, 1.18, 0.4, 2.6, 4.2], "bonds_at_the_saddle": "C–C 1.89 Å", "log10_prefactor": 13.0}, {"step": "CCHCHCCHC* + H* → CCHCHCHCHC*", "times": "2/3", "rev-vdW-DF2": [0.29, 0.82, 4.1, 5.7, 6.9], "r²SCAN+rVV10": [0.29, 0.79, 4.4, 6.0, 7.1], "optB88-vdW": [0.17, 0.79, 4.5, 6.0, 7.1], "RPBE": [0.18, 0.82, 4.1, 5.7, 6.8], "bonds_at_the_saddle": "C–H 1.56 Å", "log10_prefactor": 12.9}, {"step": "CCHCHCHCHC* → cyclo[CCCHCHCHCH]*", "times": "2/3", "rev-vdW-DF2": [0.94, 1.73, -3.9, -0.6, 1.6], "r²SCAN+rVV10": [1.18, 1.98, -6.6, -2.9, -0.3], "optB88-vdW": [0.72, 1.56, -2.0, 0.9, 2.9], "RPBE": [0.4, 1.22, 1.5, 3.8, 5.4], "bonds_at_the_saddle": "C–C 2.00 Å", "log10_prefactor": 14.6}, {"step": "cyclo[CCCHCHCHCH]* + H* → cyclo[CCHCHCHCHCH]*", "times": "2/3", "rev-vdW-DF2": [-0.42, 0.66, 5.9, 7.2, 8.1], "r²SCAN+rVV10": [-0.5, 0.68, 5.7, 7.0, 7.9], "optB88-vdW": [-0.29, 0.67, 5.9, 7.1, 8.0], "RPBE": [0.09, 0.7, 5.5, 6.9, 7.8], "bonds_at_the_saddle": "C–H 1.49 Å", "log10_prefactor": 13.0}, {"step": "cyclo[CCHCHCHCHCH]* + H* → C6H6*", "times": "2/3", "rev-vdW-DF2": [-0.28, 0.55, 7.4, 8.4, 9.2], "r²SCAN+rVV10": [-0.26, 0.6, 6.9, 8.0, 8.8], "optB88-vdW": [-0.35, 0.55, 7.4, 8.5, 9.2], "RPBE": [-0.34, 0.55, 7.4, 8.4, 9.2], "bonds_at_the_saddle": "C–H 1.66 Å", "log10_prefactor": 13.3}, {"step": "C* + H* → CH*", "times": "2/3", "values": "as above"}, {"step": "2 CH* → C2H2*", "times": "1/3", "rev-vdW-DF2": [0.42, 1.22, -0.2, 2.1, 3.7], "r²SCAN+rVV10": [0.53, 1.34, -1.6, 1.0, 2.7], "optB88-vdW": [0.45, 1.23, -0.4, 2.0, 3.6], "RPBE": [0.38, 1.17, 0.3, 2.5, 4.1], "bonds_at_the_saddle": "C–C 2.09 Å", "log10_prefactor": 12.8}, {"step": "C2H2* → CHC* + H*", "times": "1/3", "rev-vdW-DF2": [-0.07, 0.68, 7.3, 8.3, 9.1], "r²SCAN+rVV10": [-0.15, 0.65, 7.6, 8.6, 9.4], "optB88-vdW": [-0.02, 0.73, 6.7, 7.9, 8.8], "RPBE": [-0.01, 0.74, 6.6, 7.8, 8.7], "bonds_at_the_saddle": "C–H 1.59 Å", "log10_prefactor": 14.3}, {"step": "H* + O* → OH*", "times": "3", "rev-vdW-DF2": [0.73, 1.64, -3.7, -0.7, 1.5], "r²SCAN+rVV10": [0.81, 1.77, -5.1, -1.8, 0.5], "optB88-vdW": [0.7, 1.64, -3.7, -0.7, 1.5], "RPBE": [0.67, 1.62, -3.5, -0.5, 1.6], "bonds_at_the_saddle": "O–H 1.33 Å", "log10_prefactor": 13.8}, {"step": "OH* + H* → H2O*", "times": "3", "rev-vdW-DF2": [0.53, 1.34, -0.1, 2.3, 4.0], "r²SCAN+rVV10": [0.62, 1.49, -1.8, 0.9, 2.8], "optB88-vdW": [0.49, 1.33, 0.0, 2.4, 4.1], "RPBE": [0.28, 1.17, 1.7, 3.8, 5.3], "bonds_at_the_saddle": "O–H 1.45 Å", "log10_prefactor": 14.0}, {"step": "H2O* → H2O(g)", "times": "3", "rev-vdW-DF2": [0.61, 0.61, 9.0, 9.9, 10.6], "r²SCAN+rVV10": [0.74, 0.74, 7.6, 8.8, 9.6], "optB88-vdW": [0.61, 0.61, 9.0, 10.0, 10.6], "RPBE": [0.17, 0.17, 13.0, 13.1, 13.1], "log10_prefactor": 15.3}]}]}, "competing_reactions": {"fastest_steps_of_each_reactant_and_ligand": {"Ru(dmbd)(CO)3*": [{"step": "Ru(dmbd)(CO)3* → Ru(CH3C(CH)C(CH2)CH3)(CO)3* + H*", "values": "as above"}, {"step": "Ru(dmbd)(CO)3* → Ru(dmbd)(CO)2* + CO*", "rev-vdW-DF2": [-0.43, 0.2, 10.1, 10.6, 10.9], "r²SCAN+rVV10": [-0.44, 0.17, 10.5, 10.9, 11.1], "optB88-vdW": [-0.41, 0.27, 9.4, 10.0, 10.4], "RPBE": [-0.95, 0.0, 12.6, 12.6, 12.6], "bonds_at_the_saddle": "Ru–C 2.49 Å", "log10_prefactor": 12.4}, {"step": "Ru(dmbd)(CO)3* → Ru(CO)3* + dmbd*", "note": "Its top isn't a converged saddle, but is held where a learned potential's was.", "rev-vdW-DF2": [-0.54, 0.3, 2.7, 4.3], "r²SCAN+rVV10": [-0.63, 1.33, -0.3, 2.1, 3.9], "optB88-vdW": [-0.34, 1.31, -0.1, 2.3, 4.0], "RPBE": [-0.5, 1.12, 1.9, 4.0, 5.4], "log10_prefactor": 13.8}, {"step": "Ru(dmbd)(CO)3* → Ru(dmbd)(CO)3(g)", "rev-vdW-DF2": [3.77, 3.77, -20.1, -13.1, -8.2], "r²SCAN+rVV10": [4.39, 4.39, -26.7, -18.5, -12.8], "optB88-vdW": [3.63, 3.63, -18.7, -11.9, -7.1], "RPBE": [0.92, 0.92, 10.2, 12.0, 13.1], "log10_prefactor": 20.1}], "chd*": [{"step": "chd* → cyclo[CH2CHCHCHCHCH]* + H*", "values": "as above"}, {"step": "chd* → chd(g)", "rev-vdW-DF2": [2.48, 2.48, -8.4, -3.8, -0.6], "r²SCAN+rVV10": [2.89, 2.89, -12.8, -7.4, -3.7], "optB88-vdW": [2.29, 2.29, -6.4, -2.1, 0.8], "RPBE": [0.72, 0.72, 10.3, 11.7, 12.6], "log10_prefactor": 18.0}], "dmbd*": [{"step": "dmbd* → CH3C(CH)C(CH2)CH3* + H*", "rev-vdW-DF2": [-0.42, 0.22, 11.9, 12.1, 12.3], "r²SCAN+rVV10": [-0.47, 0.22, 11.8, 12.1, 12.3], "optB88-vdW": [-0.37, 0.27, 11.4, 11.7, 11.9], "RPBE": [-0.39, 0.25, 11.5, 11.8, 12.0], "bonds_at_the_saddle": "C–H 1.56 Å", "log10_prefactor": 14.0}, {"step": "dmbd* → dmbd(g)", "values": "as above"}], "CO*": [{"step": "CO* → CO(g)", "rev-vdW-DF2": [2.03, 2.03, -5.3, -1.7, 0.8], "r²SCAN+rVV10": [2.22, 2.22, -7.3, -3.4, -0.6], "optB88-vdW": [1.99, 1.99, -4.8, -1.3, 1.1], "RPBE": [1.65, 1.65, -1.2, 1.7, 3.7], "log10_prefactor": 16.2}, {"step": "CO* → C* + O*", "values": "as above"}]}, "the_precursor_alone": {"about": "One dose and purge of the precursor on the clean face at 400 °C, in rev-vdW-DF2's simulation.", "gases_given_off_less_taken_up_per_nm2": {"H2(g)": 8.7, "CO(g)": 8.7, "Ru(dmbd)(CO)3(g)": -2.9, "C2H2(g)": 0.25}, "left_on_each_nm2": {"CH3C(C)CCH*": 2.7, "C2*": 1.5, "CH*": 0.096, "CHC*": 0.061}, "one_of_its_routes": "Ru(dmbd)(CO)3(g) → Ru(s) + CH3C(C)CCH* + 1/2 C2H2(g) + 3 CO(g) + 5/2 H2(g)", "steps": [{"step": "Ru(dmbd)(CO)3(g) → Ru(dmbd)(CO)3*", "values": "as above"}, {"step": "Ru(dmbd)(CO)3* → Ru(CH3C(CH)C(CH2)CH3)(CO)3* + H*", "values": "as above"}, {"step": "Ru(CH3C(CH)C(CH2)CH3)(CO)3* → Ru(CO)3* + CH3C(CH)C(CH2)CH3*", "values": "as above"}, {"step": "CH3C(CH)C(CH2)CH3* → CH3C(C)C(CH2)CH3* + H*", "values": "as above"}, {"step": "CH3C(C)C(CH2)CH3* → CH3C(C)C(CH)CH3* + H*", "values": "as above"}, {"step": "CH3C(C)C(CH)CH3* → CH3C(C)CCH3* + CH*", "values": "as above"}, {"step": "Ru(CO)3* → Ru(CO)2* + CO*", "values": "as above"}, {"step": "CH3C(C)CCH3* → CH3C(C)CCH2* + H*", "values": "as above"}, {"step": "CH3C(C)CCH2* → CH3C(C)CCH* + H*", "values": "as above"}, {"step": "Ru(CO)2* → Ru(CO)* + CO*", "values": "as above"}, {"step": "Ru(CO)* → Ru* + CO*", "values": "as above"}, {"step": "CO* → CO(g)", "times": "3", "values": "as above"}, {"step": "2 CH* → C2H2*", "times": "1/2", "values": "as above"}, {"step": "C2H2* → C2H2(g)", "times": "1/2", "rev-vdW-DF2": [3.22, 3.22, -17.1, -11.2, -7.1], "r²SCAN+rVV10": [3.5, 3.5, -20.1, -13.7, -9.2], "optB88-vdW": [3.0, 3.0, -14.8, -9.3, -5.5], "RPBE": [2.42, 2.42, -8.7, -4.2, -1.1], "log10_prefactor": 17.1}, {"step": "2 H* → H2*, with no saddle by assumption", "times": "5/2", "note": "Many starts of H2* fell apart as they relaxed on the learned potential PET-MAD, so the simulation lets it split and rejoin with no saddle, beside any path that has one. DFT didn't test that.", "reaction_energy_eV": {"rev-vdW-DF2": 0.71, "r²SCAN+rVV10": 0.77, "optB88-vdW": 0.67, "RPBE": 0.66}}, {"step": "H2* → H2(g)", "times": "5/2", "rev-vdW-DF2": [0.52, 0.52, 9.1, 9.9, 10.5], "r²SCAN+rVV10": [0.69, 0.69, 7.3, 8.5, 9.3], "optB88-vdW": [0.44, 0.44, 9.9, 10.6, 11.1], "RPBE": [0.28, 0.28, 11.6, 12.0, 12.3], "log10_prefactor": 14.5}, {"step": "Ru* → Ru(s)", "values": "as above"}]}, "by_thermodynamics": {"about": "Each reactant's most favourable overall reaction by itself or with the film, whatever its rate, among the calculated solids and this network's gases, by rev-vdW-DF2's free energy at 300 °C.", "Ru(dmbd)(CO)3": {"reaction": "Ru(dmbd)(CO)3(g) → Ru(s) + 5 C(s) + 3/2 CO2(g) + 5/2 CH4(g)", "electronic energy, and free energy at 200, 300 and 400 °C with each gas at 1 bar, in eV": {"rev-vdW-DF2": [-3.3, -4.96, -5.27, -5.58], "r²SCAN+rVV10": [-3.36, -5.02, -5.33, -5.63], "optB88-vdW": [-3.24, -4.9, -5.21, -5.51], "RPBE": [-2.76, -4.42, -4.73, -5.03]}, "agreement": "The functionals agree on the sign at 300 °C, where they differ by up to 0.60 eV, or 12% of its mean size."}, "chd": {"reaction": "chd(g) → 4 C(s) + 2 CH4(g)", "electronic energy, and free energy at 200, 300 and 400 °C with each gas at 1 bar, in eV": {"rev-vdW-DF2": [-2.61, -3.19, -3.29, -3.38], "r²SCAN+rVV10": [-2.76, -3.33, -3.44, -3.53], "optB88-vdW": [-2.65, -3.22, -3.32, -3.42], "RPBE": [-2.14, -2.71, -2.81, -2.91]}, "agreement": "The functionals agree on the sign at 300 °C, where they differ by up to 0.63 eV, or 20% of its mean size."}}, "decomposition_in_the_gas": {"method": "Single points in Gaussian bases in our DFT code, on PBE0-D3(BJ) structures, for the single steps that a search with the learned potential OrbMol-v2 found likeliest. Saddles have transition-state theory's rates, and bonds that break without one a ceiling, from rejoining at every collision. The rates are for 10 Pa of the vapour in 100 Pa of N2, and are forward ones alone, so less is lost where the products rejoin. Surfaces, chains and routes of several steps aren't counted, and can be far faster. Against 5 measured rates of silanes' and aluminium alkyls' eliminations at high pressure, the rates were off by a mean factor of 18.1 in ωB97M-V, 19.8 in PBE0-D3(BJ) and 86.0 in r²SCAN-D4. As free-energy barriers, in ωB97M-V, 8 differences between them of over 0.2 eV (0.68 on average) were 29% off, and 100% had the right sign. So ωB97M-V missed our pass mark (tenfold, with differences under 50% off and 85% right in sign). No transition metal's rate was checked, nor the slowing at low pressure. These rates aren't in the simulation.", "Ru(dmbd)(CO)3": {"fastest_at_400_°C": "Ru(dmbd)(CO)3 → Ru(dmbd)(CO)2 + CO", "log10 of a ceiling on the calculated channels' forward rate per second at 200, 300 and 400 °C": {"ωB97M-V": [0.7, 3.8, 5.8], "PBE0-D3(BJ)": [-1.4, 2.1, 4.5], "r²SCAN-D4": [-1.9, 1.7, 4.2], "ωB97M(2)": [-1.0, 2.4, 4.8], "CCSD(T)": [0.2, 3.4, 5.5]}}, "chd": {"fastest_at_400_°C": "chd → cyclo[CH2CHCHCHCHCH] + H", "doubts": ["A molecule with a ring or a multiple bond often falls apart fastest by a shift of hydrogen, a retro-ene step or its ring's opening, which the total lacks."], "log10 of a ceiling on the calculated channels' forward rate per second at 200, 300 and 400 °C": {"ωB97M-V": [-17.9, -11.9, -7.6], "PBE0-D3(BJ)": [-15.8, -10.2, -6.2], "r²SCAN-D4": [-14.8, -9.3, -5.4], "ωB97M(2)": [-18.4, -12.3, -7.9], "CCSD(T)": [-18.5, -12.3, -8.0]}}}}, "simulated_growth": {"about": "Simulated every 25 °C. Growth is the metal's atoms a nm² in the last cycle, and counts from 0.15. It's unlimited, as in chemical vapour deposition, if it's over 30 or if a dose of the precursor by itself still deposits over a quarter as much after 200 to 1,900 s of it, on the shared steps, which lack any traps or routes that this cycle's add. That deposit may then still be changing, by tenfold or more. What one reactant deposits otherwise is named at about that share, and etching is a net loss of the metal. Such rates assume an endless supply of gas. Self-limited growth needn't be saturated, since the cycle may clear the residues that stop a reactant by itself. A window is where growth is self-limited, the metal's share of the deposit is within 9 at.% of the film's, the precursor doesn't go on depositing with its residues, and no foreign solid is named. One is named only if it's favoured at the end of every dose (in unlimited growth, of the precursor's), among the elements and the incomplete set of compounds, nearly all binary, that were calculated. The face also has to hold over one atom a nm² of each of its foreign elements, even if only in whole ligands, so a solid may be favoured within a window too. Of several, the one that gains most for each of its atoms is named, though another may be more stable. Where the cycles swing, and no solid passes that test in all of them, one that passes it in over half of them is named. All four functionals put every checked deposition from a halide, a carbonyl or RuO4 too far uphill, by about half of its enthalpy's mean size, so a lack of growth, or etching, may be false even where they agree.", "doubt": "The precursor's carbon has no sink in the model's main runs, so any that stays shuts the face, and limits the growth by assumption. A lack of deposition by the precursor alone, or a window's upper end, is therefore no sign that it's stable. In the other limit, if its carbon can also become graphite with no barrier, which may be too easy, the precursor alone first goes on depositing at 275 °C in rev-vdW-DF2. Only bare C atoms and chains become graphite, so any other fragments can jam the face, and delay that by over 100 K.", "rev-vdW-DF2": {"outcomes": {"50 to 400 °C": "no growth of Ru, with solid C favoured", "425 to 650 °C": "no growth of Ru, with solid C favoured; the precursor by itself deposits more if its residues can form RuC (which is unstable to its elements at 300 °C, and so stands for an impure film)"}, "°C": [100, 150, 200, 250, 300, 350, 400], "Ru in a cycle": [0, 0, 0, 0, 0, 0, 0], "Ru from the precursor alone, with no sink for its carbon": [0.0057, 0, 0, 0, 0, 0, 0.035], "the same if its residues can form solids": [0.0057, 0, 0, 0, 0, 0, 0.06], "Ru from the precursor alone, if its residues can form solids, and its carbon graphite, with no barrier": [0.013, 0, 0, 0.0069, 3.7, 5.2, 38], "where_the_layer_swings_from_cycle_to_cycle_so_that_the_last_ones'_mean_is_given": "425 to 475 °C", "C left in broken ligands by its first dose": [9.9, 16, 17, 18, 17, 17, 17], "at_400_°C_where_the_cycles_give_no_growth": {"left_on_each_nm2": {"CCHCHC*": 4.2, "CCHC*": 0.26}, "most_limiting_step": "C2H2* → C2H2(g), in the dose and purge of chd. Its barrier on the bare face is 3.22 eV. Made ten times faster both ways, it raises the growth a few cycles later from 3e-06 to 1.1e-05, the most of 8 tried that pile up no residue. Over the last 20 of 200 more cycles the mean growth is 1.1e-05 with that haste, and 3e-06 without."}}, "r²SCAN+rVV10": {"outcomes": {"50 to 425 °C": "no growth of Ru, with solid C favoured", "450 to 650 °C": "no growth of Ru, with solid C favoured; the precursor by itself deposits more if its residues can form RuC (which is unstable to its elements at 300 °C, and so stands for an impure film)"}, "°C": [100, 150, 200, 250, 300, 350, 400], "Ru in a cycle": [0, 0, 0, 0, 0, 0, 0.0073], "Ru from the precursor alone, with no sink for its carbon": [0.008, 0, 0, 0, 0, 0, 0.0066], "Ru from the precursor alone, if its residues can form solids, and its carbon graphite, with no barrier": [0.0092, 0, 0, 0, 3.7, 4.0, 9.9], "where_the_layer_swings_from_cycle_to_cycle_so_that_the_last_ones'_mean_is_given": "475 to 500 °C", "C left in broken ligands by its first dose": [10, 12, 18, 18, 18, 17, 17], "at_400_°C_where_the_cycles_give_no_growth": {"left_on_each_nm2": {"CCHCHC*": 4.1, "CCHC*": 0.36}, "most_limiting_step": "chd(g) → chd*, in the dose and purge of chd. Its barrier on the bare face is 0.00 eV. Made ten times faster both ways, it raises the growth a few cycles later from 0.0073 to 0.016, the most of 32 tried that pile up no residue. Over the last 20 of 200 more cycles the mean growth is 0.016 with that haste, and 0.0073 without."}}, "optB88-vdW": {"outcomes": {"50 to 375 °C": "no growth of Ru, with solid C favoured", "400 to 650 °C": "no growth of Ru, with solid C favoured; the precursor by itself deposits more if its residues can form RuC (which is unstable to its elements at 300 °C, and so stands for an impure film)"}, "°C": [100, 150, 200, 250, 300, 350, 400], "Ru in a cycle": [0, 0, 0, 0, 0, 0, 0], "Ru from the precursor alone, with no sink for its carbon": [0, 0, 0, 0, 0, 0.011, 0.17], "the same if its residues can form solids": [0, 0, 0, 0, 0, 0.012, 0.24], "Ru from the precursor alone, if its residues can form solids, and its carbon graphite, with no barrier": [0, 0, 0, 0, 3.6, 4.8, 28], "where_the_layer_swings_from_cycle_to_cycle_so_that_the_last_ones'_mean_is_given": "425 to 450 °C", "C left in broken ligands by its first dose": [10, 17, 17, 17, 17, 17, 17], "at_400_°C_where_the_cycles_give_no_growth": {"left_on_each_nm2": {"CCHCHC*": 4.2, "CCHC*": 0.22}, "most_limiting_step": "Ru(dmbd)(CO)3* → Ru(dmbd)(CO)2* + CO*, in the dose and purge of Ru(dmbd)(CO)3. Its barrier on the bare face is 0.27 eV. Made ten times faster both ways, it raises the growth a few cycles later from 3.9e-05 to 0.00026, the most of 23 tried that pile up no residue. Over the last 20 of 200 more cycles the mean growth is 0.00025 with that haste, and 3.9e-05 without."}}, "RPBE": {"outcomes": {"50 to 650 °C": "no growth of Ru, with solid C favoured"}, "°C": [100, 150, 200, 250, 300, 350, 400], "Ru in a cycle": [0, 0, 0, 0, 0, 0.0087, 0.0076], "Ru from the precursor alone, with no sink for its carbon": [0, 0, 0, 0, 0, 0, 0], "Ru from the precursor alone, if its residues can form solids, and its carbon graphite, with no barrier": [0, 0, 0.59, 4.9, 51, 190, 560], "still_changing_in_the_last_cycle": "50 and 300 °C", "C left in broken ligands by its first dose": [6.9, 11, 12, 11, 8.9, 5.8, 4.1], "at_400_°C_where_the_cycles_give_no_growth": {"left_on_each_nm2": {"C*": 2.1, "CCHCHC*": 1.1, "CCHC*": 0.9, "C2*": 0.22}, "most_limiting_step": "The face is still slowly filling with C, of which the doses remove less than they bring."}}, "rev-vdW-DF2, if every adsorbate crowds every other": {"50 to 375 °C": "no growth of Ru, with solid C favoured", "400 to 650 °C": "no growth of Ru, with solid C favoured; the precursor by itself deposits more if its residues can form RuC (which is unstable to its elements at 300 °C, and so stands for an impure film)"}}, "one_simulated_cycle": {"about": "Cycle 100 of rev-vdW-DF2's simulation at 400 °C, on each nm². Only the largest amounts are given.", "doses": [{"dose": "Ru(dmbd)(CO)3", "gases_given_off_less_taken_up": {"H2(g)": 0.0095}, "left_after_its_purge": {"CCHCHC*": 4.1, "CCHC*": 0.29}}, {"dose": "chd", "gases_given_off_less_taken_up": {"chd(g)": -110000, "C6H6(g)": 110000, "H2(g)": 110000}, "left_after_its_purge": {"CCHCHC*": 4.2, "CCHC*": 0.26}}]}, "simulated_window_up_to_400_°C": {"rev-vdW-DF2": "none", "r²SCAN+rVV10": "none", "optB88-vdW": "none", "RPBE": "none", "agreement": "No functional has one.", "rev-vdW-DF2, if every adsorbate crowds every other": "none"}}